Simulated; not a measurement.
{"formula": "Sn8Sb3", "space_group": "R-3m", "property": "Mössbauer parameters", "of": {"nucleus": "121Sb"}, "method": {"name": "r²SCAN+rVV10", "program": "dft", "known_error": "In our tests its isomer shifts missed 16 measured ones by 0.5 mm/s on average, and its quadrupole couplings missed 83 measured ones of various elements, three of them Sb's, by 10% in the median."}, "notes": ["The parameters are for atoms at rest. Velocities are for the γ ray of 37.13 keV. The coupling is eQVzz, for the ground level's tabulated quadrupole moment Q of −543 mb (Stone, IAEA, INDC(NDS)-0833, 2021). A site's number counts its element's sites in the structure's order.", "The isomer shift is against InSb, from the density at the nucleus by a straight line that is fitted to the measured shifts of 16 sites. In our tests that line put InSb itself at +0.47 mm/s, and not at zero. How well it ranks similar crystals hasn't been tested.", "Spin–orbit coupling is left out, which can move the gradients at and beside Sn and Sb. In our tests it moved some heavy elements' by next to nothing, and Bi's in Bi₂Se₃ by over half."], "caution": "Some of these results are doubtful; see the notes after them.", "values": {"sites": {"Sb1": {"isomer_shift_mm_per_s": -1.13, "quadrupole_coupling_mm_per_s": -0.9, "Vzz_1e21_V_per_m2": 2.04, "asymmetry": 0, "Vzz_axis": "along c"}, "Sb2": {"isomer_shift_mm_per_s": -1.36, "quadrupole_coupling_mm_per_s": -0.64, "Vzz_1e21_V_per_m2": 1.47, "asymmetry": 0, "Vzz_axis": "along c"}}, "mean_isomer_shift_mm_per_s": -1.28}, "structure": {"cell": {"a": 4.294, "c": 58.667}, "sites": [["Sn", "6c", 0, 0, 0.0906], ["Sn", "6c", 0, 0, 0.1822], ["Sn", "6c", 0, 0, 0.3634], ["Sn", "6c", 0, 0, 0.4554], ["Sb", "3a", 0, 0, 0], ["Sb", "6c", 0, 0, 0.272]], "relaxed_in": "r²SCAN+rVV10", "starting_structure": "a calculated one from the Alexandria database"}, "ground_state": {"method": "r²SCAN+rVV10", "program": "dft", "energy_above_hull_meV_per_atom": 49, "magnetic_order": "none"}, "notes_on_the_results": {"notes": ["At Sb1, a coarser mesh of k-points changes the quadrupole coupling by 0.17 mm/s.", "By Löwdin's projections, Sb1's valence shell holds 1.65 s and 3.36 p electrons, of which the p orbital along the axis of Vzz holds 1.11 electrons, and the two across it 1.13 each on average; Sb2's valence shell holds 1.66 s and 3.32 p electrons, of which the p orbital along the axis of Vzz holds 1.10 electrons, and the two across it 1.11 each on average. These counts move charge from anions to cations, so they compare only between sites with like neighbours, and to about 0.03 electron. In our tests an imbalance of under 0.2 electron followed the gradient poorly. In a few test crystals an s electron was worth about −19 mm/s of shift, and a p electron +1."]}, "run_times": {"this_property": ["r²SCAN+rVV10 single point with electric field gradients, 2 runs (11 atoms): 11 s (361 k-points) and 13 s (675 k-points) on 16 vCPUs.", "r²SCAN+rVV10 single point (11 atoms, 361 k-points): 15 s on 16 vCPUs (AMD EPYC).", "Together these used 10 vCPU-minutes."]}}